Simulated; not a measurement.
{"formula": "Ag2CdSiSe3S", "space_group": "Cm", "property": "Seebeck coefficient against doping and temperature", "of": {"carriers": "holes"}, "method": {"name": "Boltzmann equation at a constant relaxation time, on HSE06's bands with spin–orbit coupling, as our own script fitted them to its levels and r²SCAN's", "program": "The DFT code and BoltzTraP2 26.3.1", "known_error": "In our tests on 16 doped crystals with gaps under 1 eV in r²SCAN, it missed 66 measured coefficients by 20 μV/K in the median, and nine in ten by under 70."}, "notes": ["BoltzTraP2 interpolated the bands from 366 k-points that symmetry leaves distinct, and misses further points near the edges by about 1 meV.", "Each mass is that of one parabolic band with as many holes and the same conductivity or Seebeck coefficient.", "The values without an axis are for grains of all orientations side by side. In so low a symmetry the axes are the conductivity's principal ones, which are found anew at each doping and temperature.", "While one sign of carrier conducts, the coefficient depends on how the relaxation time changes with energy, and not on its length. The second set of values has scattering in proportion to the density of states, which in doped crystals missed measurements by more, nearly always falling short, and sometimes had the wrong sign.", "Doping only moves the Fermi level in the static crystal's bands, which is crude at 10²¹ per cm³. Phonon drag and polarons are left out, and whether the crystal can be so doped or so heated isn't calculated.", "The remaining notes are on the crystal's structure and ground state.", "r²SCAN+rVV10 puts Cu's and Ag's filled d levels too high, so such a compound's gap is typically 0.6 to 1.1 eV too narrow, and can close."], "caution": "Some of these results are doubtful; see the notes after them.", "structure": {"cell": {"a": 8.05, "b": 8.149, "c": 7.134, "beta": 123.69}, "sites": [["Ag", "4b", 0, 0.2303, 0], ["Cd", "2a", 0.5122, 0, 0.4839], ["Si", "2a", 1.0114, 0, 0.4836], ["Se", "2a", 0.6703, 0, 0.2408], ["Se", "4b", 0.1157, 0.2221, 0.7178], ["S", "2a", 0.1257, 0, 0.2758]], "relaxed_in": "r²SCAN+rVV10", "starting_structure": "a calculated one from the Open Quantum Materials Database"}, "values": {"net_doping_per_cm3": [1e+18, 1e+19, 1e+20, 1e+21], "seebeck_coefficient_microvolt_per_K": {"300 K": [524, 329, 159, 60], "600 K": [644, 447, 258, 109], "900 K": [710, 512, 318, 144]}, "seebeck_coefficient_with_scattering_by_density_of_states_microvolt_per_K": {"300 K": [449, 255, 89, 14], "600 K": [554, 357, 171, 42], "900 K": [618, 423, 230, 72]}, "seebeck_coefficient_by_axis_microvolt_per_K": {"best conducting": {"300 K": [525, 330, 160, 59], "600 K": [643, 446, 257, 102], "900 K": [703, 505, 310, 132]}, "second": {"300 K": [522, 327, 154, 47], "600 K": [632, 435, 245, 101], "900 K": [701, 503, 310, 144]}, "third": {"300 K": [524, 332, 181, 97], "600 K": [710, 513, 328, 163], "900 K": [785, 588, 392, 204]}}, "conductivity_over_relaxation_time_1e18_per_ohm_m_s": {"300 K": [0.034, 0.34, 3.2, 25], "600 K": [0.029, 0.29, 2.8, 23], "900 K": [0.025, 0.25, 2.4, 20]}, "conductivity_over_relaxation_time_by_axis_1e18_per_ohm_m_s": {"best conducting": {"300 K": [0.065, 0.65, 6.1, 49], "600 K": [0.056, 0.55, 5.4, 44], "900 K": [0.046, 0.46, 4.5, 37]}, "second": {"300 K": [0.033, 0.33, 3.1, 20], "600 K": [0.026, 0.26, 2.5, 18], "900 K": [0.021, 0.21, 2.0, 16]}, "third": {"300 K": [0.0051, 0.05, 0.46, 7.4], "600 K": [0.0057, 0.057, 0.59, 7.7], "900 K": [0.0068, 0.068, 0.69, 7.9]}}, "undoped_seebeck_coefficient_microvolt_per_K": {"900 K": -593}, "undoped_seebeck_coefficient_with_scattering_by_density_of_states_microvolt_per_K": {"900 K": -839}, "undoped_seebeck_coefficient_by_axis_microvolt_per_K": {"best conducting": {"900 K": -396}, "second": {"900 K": -654}, "third": {"900 K": -796}}, "undoped_conductivity_over_relaxation_time_1e18_per_ohm_m_s": {"900 K": 0.00051}, "undoped_conductivity_over_relaxation_time_by_axis_1e18_per_ohm_m_s": {"best conducting": {"900 K": 0.00058}, "second": {"900 K": 0.00053}, "third": {"900 K": 0.00041}}, "undoped_carriers_of_each_sign_per_cm3": {"900 K": 3100000000000000.0}, "fermi_level_below_the_valence_band_top_eV": {"300 K": [-0.09, -0.03, 0.05, 0.21], "600 K": [-0.25, -0.13, 0.0, 0.19], "900 K": [-0.44, -0.26, -0.07, 0.15]}, "conductivity_mass_in_electron_masses": {"300 K": [0.82, 0.83, 0.88, 1.1], "600 K": [0.96, 0.97, 1.0, 1.2], "900 K": [1.1, 1.1, 1.2, 1.4]}, "seebeck_mass_in_electron_masses": {"300 K": [1.3, 1.3, 1.4, 2.0], "600 K": [1.6, 1.6, 1.7, 2.0], "900 K": [1.8, 1.8, 1.8, 1.9]}, "highest_power_factor_over_relaxation_time_1e10_W_per_m_K2_s": {"300 K": 9.7, "600 K": 28, "900 K": 43}, "doping_at_that_power_factor_per_cm3": {"300 K": 4e+20, "600 K": 7e+20, "900 K": 8e+20}, "seebeck_coefficient_at_that_power_factor_microvolt_per_K": {"300 K": 89, "600 K": 132, "900 K": 160}, "with_a_coefficient_of_at_least_100_microvolt_per_K": {"highest_power_factor_over_relaxation_time_1e10_W_per_m_K2_s": {"300 K": 9.6}, "doping_at_that_power_factor_per_cm3": {"300 K": 3e+20}, "seebeck_coefficient_at_that_power_factor_microvolt_per_K": {"300 K": 100}}, "gap_of_these_bands_eV": 1.51}, "ground_state": {"method": "r²SCAN+rVV10", "program": "dft", "energy_above_hull_meV_per_atom": 43, "magnetic_order": "none"}, "notes_on_the_results": {"notes": ["The bands are r²SCAN's, corrected by a fit to HSE06's own levels at 44 k-points. Near the edges the fit misses a point that is left out of it by about 3 meV, on average.", "The bands have a gap of 1.51 eV, against a gap of 0.93 eV in r²SCAN with spin–orbit coupling.", "Within 0.3 eV of their top, the valence bands have maxima at the zone-boundary point k = (1, 0, −0.5) (one valley), at Γ (one valley, 0.10 eV lower) and at Γ (one valley, 0.22 eV lower). Here k is in the reciprocal axes of the conventional cell. Valleys with a barrier of under 15 meV between them count as one.", "The undoped values hang on the gap, and the coefficient above all on the assumption that electrons and holes have the same relaxation time. At 900 K they hold only for a perfect crystal, since a real one's defects can outnumber so few carriers. At 900 K the coefficient can be tens of μV/K off, since the sums count no state over 18 kT from the Fermi level. At 300 and 600 K the gap is too wide for the sums to give them.", "The highest power factor is sought among the dopings of 10¹⁷ to 10²¹ per cm³ that give the coefficient the carriers' own sign, and leave the Fermi level within 0.5 eV of the gap. At 300 K its coefficient is under 100 μV/K in size, so the carriers' own conduction of heat would leave a poor thermoelectric."]}, "run_times": {"this_property": ["r²SCAN single point, 2 runs (8 atoms): 14 s (60 k-points) and 16 s (200 k-points) on 4 vCPUs.", "r²SCAN single point with band energies, 2 runs (8 atoms, 128 k-points): 15 s (bands at 10 k-points) and 46 s (bands at 173 k-points) on 4 vCPUs (Intel Xeon).", "r²SCAN+SOC single point with band energies, 8 runs (8 atoms, 100 k-points): from 19 s (bands at 8 k-points) to 46 s (bands at 82 k-points) on 16 vCPUs (AMD EPYC), summing to 4.1 min.", "Gaussian-process model of a hybrid's correction to the bands, 3 runs: 2 s each on 4 vCPUs (AMD EPYC), summing to 6 s.", "HSE06+SOC single point with band energies, 2 runs (8 atoms, 16 k-points, light settings): 3.5 min (bands at 16 k-points) and 3.5 min (bands at 20 k-points) on 16 vCPUs (AMD EPYC).", "BoltzTraP2, band interpolation and Boltzmann transport (8 atoms, 8 bands, 366 irreducible k-points): 20 s on 4 vCPUs (AMD EPYC).", "BoltzTraP2, band interpolation and search for valleys (8 atoms, 8 bands, 366 irreducible k-points): 18 s on 4 vCPUs (AMD EPYC).", "Together these used 3.1 vCPU-hours."]}}